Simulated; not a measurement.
{"formula": "PtAu14In", "space_group": "Amm2", "property": "plasma frequency and Fermi velocity", "method": {"name": "r²SCAN", "program": "The DFT code and BoltzTraP2 26.3.1", "known_error": "In our tests on 28 metals, its plasma frequencies missed the measured ones by 13% in the median and were mostly too high, most of all in the magnets Fe and FeSn, at 1.7 and 2.6 times the measured."}, "notes": ["BoltzTraP2 interpolated the bands from 12909 irreducible k-points. The sums over the Fermi surface are at 300 K, without spin–orbit coupling. The plasma frequency is Drude's, unscreened. All electrons are taken to have one mean free path λ, which isn't calculated. Correlations that make electrons heavier are left out."], "values": {"plasma_frequency_eV": 5.81, "rms_fermi_velocity_1e5_m_per_s": 8.99, "resistivity_times_mean_free_path_1e-16_ohm_m2": 14.4, "lowest_plasma_frequency_eV": 5.46, "highest_plasma_frequency_eV": 6.3, "resistivity_times_mean_free_path_along_best_axis_1e-16_ohm_m2": 12.9, "resistivity_times_mean_free_path_along_worst_axis_1e-16_ohm_m2": 15.5}, "structure": {"cell": {"a": 9.699, "b": 5.744, "c": 10.085}, "sites": [["Pt", "2a", 0, 0, 0], ["Au", "2b", 0.5, 0, 0.1641], ["Au", "2b", 0.5, 0, 0.6638], ["Au", "4c", 0.2491, 0, 0.8316], ["Au", "4c", 0.2528, 0, 0.3307], ["Au", "4d", 0, 0.2486, 0.2501], ["Au", "4e", 0.5, 0.2502, 0.4145], ["Au", "8f", 0.249, 0.2493, 0.0807], ["In", "2a", 0, 0, 0.4989]], "relaxed_in": "r²SCAN", "starting_structure": "a calculated one from the Alexandria database"}, "ground_state": {"method": "r²SCAN", "program": "dft", "energy_above_hull_meV_per_atom": 32, "magnetic_order": "none"}, "notes_on_the_results": {"notes": ["The plasma frequency is 6.30 eV along b, 5.63 along a and 5.46 along c, with a root mean square of 5.81. On their own k-mesh, these sums have 0.28 states per eV and atom at the Fermi level.", "The resistivity times λ is 12.9 × 10⁻¹⁶ Ω m² along b, 15.1 along c and 15.5 along a, with a harmonic mean of 14.4."]}, "run_times": {"this_property": ["r²SCAN single point with band energies, 47 runs (16 atoms, 180 k-points): from 54 s (bands at 148 k-points) to 5.3 min (bands at 615 k-points) on 16 vCPUs, summing to 2.2 h.", "BoltzTraP2, band interpolation and Boltzmann transport, 5 runs (16 atoms, 8 bands): from 14 s (148 irreducible k-points) to 50 s (2,349 irreducible k-points) on 4 vCPUs (Intel Xeon), summing to 2.0 min.", "BoltzTraP2, band interpolation and Boltzmann transport, 2 runs (16 atoms, 8 bands): 3.6 min (6,472 irreducible k-points) and 11 min (12,909 irreducible k-points) on 32 vCPUs.", "Together these used 43 vCPU-hours."]}}